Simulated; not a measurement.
{"title": "A matched pair for the selective deposition of Mo: Mo(CO)₆, with no inhibitor, on W₂N(001) and on SiO₂", "precursor": "Mo(CO)₆ [hexacarbonylmolybdenum]", "co-reactant": "H₂ [hydrogen]", "series": ["Selective deposition: Mo(CO)₆ [hexacarbonylmolybdenum], with no inhibitor, on two surfaces. The first is each member in turn, and the second is amorphous SiO₂ with 4.1 OH per nm²", "Selective deposition: each precursor, with no inhibitor, on two surfaces. The first is bare tetragonal W₂N(001), of the β-Mo₂N type, and the second is amorphous SiO₂ with 4.1 OH per nm²"], "method": "Plane-wave PAW DFT, on periodic slabs. Learned potentials quenched any glass and proposed the poses and paths, and r²SCAN+rVV10 refined the lowest, so it gives the structures, bond lengths and charges. The other functionals' energies are single points on those structures, with hybrids only where the slab has a gap. A lower pose or path may exist, and only a few sorts of first reaction were searched.", "known_errors": "Such calculations failed our test of whether they predict a measured selectivity. A kinetic rule, which we fixed beforehand, turned their energies into a call of growth on one surface, on the other, or with no selectivity. It was right for 22 of 50 published cases (44%), where always saying “no selectivity” is right for 25. Of the 25 selective cases it got 6 and had 3 backwards, and it called 9 of the other 25 selective. Where all the functionals agreed it was right for 19 of 38. On 24 further cases it got 11, as does that same guess. This tests the slabs, the energies and that rule together, and says nothing of any one energy's accuracy. The simpler comparisons of rates that are given here weren't tested themselves, and neither they nor the methods' agreement should be read as a forecast of whether or where a film grows. Each surface is one small, ideal patch, which is taken to stay as it is. A rate is that of the most reactive site that was found, however scarce, so a face with few such sites can seem as reactive as one with many. Steps, grain boundaries, dirt, later reactions, the precursor's decomposition in the gas and the growth of nuclei are left out, so a ratio of first steps' rates isn't a film's selectivity. This method's transition states missed our check against measurements: r²SCAN+rVV10 put 18 of 19, mostly of small molecules on silicon and metals, lower against the gas than experiments do, and was off by 0.38 eV on average (76% of their mean size, or 3.7 decades in a rate at 250 °C), and rev-vdW-DF2 by 0.30 eV (59%). A second check judged r²SCAN+rVV10's mean errors by pass marks that we fixed beforehand. Its measurements are mostly of small molecules, and its desorptions mostly of weakly bound ones, near 200 K. The 55 free-energy barriers to desorption from metals were 22% off, mostly too high, which passes, but is no better than guessing one value for all (rev-vdW-DF2 was 30% off, mostly too low, and misses). Without Au and Ag r²SCAN+rVV10's error is 32%, which would miss. The 31 on bare oxides and graphite were 18% off, which passes (rev-vdW-DF2 was 29% off, and misses). The 20 prefactors of desorption were 1.5 decades off, mostly too high, which only just passes, but is no better than guessing one value for all. The 16 free-energy barriers to a first reaction on metals were 26% off, mostly too low, which misses (rev-vdW-DF2 was 26% off, mostly too low, and misses). The 14 free-energy barriers to a layer's decomposition on metals were 51% off, mostly too high, which misses, and is no better than guessing one value for all (rev-vdW-DF2 was 50% off, and misses). The worst was four times too high, in a perfect layer that left its fragments no free site, and 3 more layers gave no value. The 10 chances that a precursor reacts at a collision were 4.2 decades off, too high in 8, which misses, and is no better than guessing one value for all (rev-vdW-DF2 was 4.0 decades off, too high in 8, and misses). About half of those references are our estimates from the dose that saturates a face, whereas the calculation is for its best site. The 12 chances that H₂ or CH₄ reacts at a collision with a metal were 1.6 decades off, too high in 12, which passes (rev-vdW-DF2 was 1.0 decades off, too high in 10, and passes). The 43 full layers' densities were 27% off, which misses. On metals the outcome was right for 42 of 43 molecules that react on heating, and 18 of 27 that leave whole, which misses. Another 5 of its slowest cases hadn't ended. No rate was checked for a precursor of Mo, Ru or Hf, on a native oxide, or for any precursor on a layer. The W₂N(001) slab isn't in its lowest form. The values here count from the slab as it was prepared, unless they say otherwise. The SiO₂ slab isn't in its lowest form. The values here count from the slab as it was prepared, unless they say otherwise.", "definitions": "Energies are electronic ones, in eV, with no zero-point term. A binding energy, a top and a reaction energy count from the surface and the molecule apart, and are negative where they lie lower. A reaction's top is its highest saddle, or what stands in for one, and its products may lie higher still. Its barrier is that top above the whole molecule's bound state, as it's given. No barrier was searched between that state and the gas or a path's start, so the desorption barrier is taken as the binding's size. A reaction's values are those of the site where its path was followed, and its product may lie lower at another. A table of the fastest reaction's rates takes each method's own fastest at each temperature. A star marks what is bound to the surface, and ·H a molecule or ligand that has taken up a hydrogen.", "rates": {"about": "Rates are by transition-state theory, from each named method's energies on r²SCAN+rVV10's structures, with a value for each temperature. The spread is the range of the methods' logarithms. rev-vdW-DF2 and optB88-vdW are close kin, so their agreement shows little. Gases are ideal, with their translation, rigid rotation, symmetry number and spin. Calculated vibrations are r²SCAN+rVV10's harmonic ones, of the whole molecule and of the surface's light atoms that it engages. A small imaginary one counts as real, and any under 50 cm⁻¹ is raised to that. Estimated vibrations come from a rule of ours, which turns a gas's rigid motions into soft vibrations and is fitted to calculated ones, so their prefactors are only typical ones. On 919 calculated states, most of them outside that fit, it misses the free energy's thermal part by 12% on average (about 13-fold in a rate at 280 °C), and by far more with bulky ligands, so it's shifted to match a like calculated state where there is one. Every site is taken to cover 0.2 nm², to match the calculated one, to ignore its neighbours and to trap each molecule that strikes it while it's empty. Desorption follows from that by detailed balance. “At once” marks a constant over kT/h, about 10¹³ s⁻¹, where this theory fails and no spread is given. A reaction's rate is how fast an unreacted site is converted for good, if that were its only reaction. A product can fall back until its by-product leaves, or until a further step uses it up, which is assumed to take a second. Only the time that a site spends unreacted is counted, so a rate can exceed that step's. An H atom that splits off an arriving molecule on a metal is assumed not to return. The rate includes the wait for a molecule, so it can't exceed the collisions, and methods that all reach that limit may still differ on the barrier. Tunnelling, other conformers and a weakly bound molecule's free gliding are left out, so the spread isn't the whole error. These are single steps on an ideal face, and not rates of growth.", "celsius": [150, 250, 350], "pressures_Pa": {"precursor": 10, "co-reactant": 100}}, "surfaces": {"W₂N(001)": {"is": "bare tetragonal W₂N(001), of the β-Mo₂N type", "note": "This ordered crystal is a model of the cubic phase, whose N atoms are disordered.", "work_function_eV": {"r²SCAN+rVV10": 3.89}}, "SiO₂": {"is": "amorphous SiO₂ with 4.1 OH per nm²", "note": "This is one patch of 1.5 nm² of one glass, whose sites differ from each other and from other patches'. It has strained small rings, and hollows about 5 Å deep.", "slab's_band_edges_from_the_vacuum_eV": {"r²SCAN+rVV10": {"highest_filled": -8.15, "lowest_empty": -1.93}, "HSE06-D3(BJ)": {"highest_filled": -9.09, "lowest_empty": -1.75}}}}, "precursor_on_the_clean_surfaces": {"W₂N(001)": {"cell": "1.46 nm², 96 atoms before the gas, 3×3 k-points and 540 eV", "doubts": ["Some of these results are doubtful; see the notes after them."], "whole_molecule": {"held_by": "6 bonds between its C and the face's W and 4 bonds between its O and the face's W", "shortest_distances_Å": {"its C to the face's W": 1.99, "its O to the face's W": 2.08}, "its_most_stretched_bond": "Mo–C, by 15%", "bader_charge_of_the_bound_molecule_e": -2.58, "binding_energy_eV": {"r²SCAN+rVV10": -4.68, "rev-vdW-DF2": -3.68, "optB88-vdW": -3.6, "spread": "1.08 eV (23%)"}, "vibrations": "calculated", "desorption": {"log10_prefactor_per_second_at_250_C": 21.6, "log10_rate_constant_per_second": {"r²SCAN+rVV10": [-34.5, -23.7, -16.5], "rev-vdW-DF2": [-22.5, -14.1, -8.4], "optB88-vdW": [-21.5, -13.2, -7.7], "spread": [13.0, 10.5, 8.8]}}}, "fastest_reaction_by_r²SCAN+rVV10_at_250_C": {"equation": "Mo(CO)₆ → MoC₅O₅* + CO*", "doubts": ["Some of these results are doubtful; see the notes after them."], "sort": "a reaction in which its Mo–C bond parts", "lengths_at_its_top_Å": {"Mo–C, parting": 2.26}, "bader_charge_of_the_gas's_atoms_at_its_end_e": -5.02, "barrier_eV": {"r²SCAN+rVV10": 0.9, "rev-vdW-DF2": 0.83, "optB88-vdW": 0.83, "spread": "0.07 eV (8%)"}, "top_eV": {"r²SCAN+rVV10": -3.79, "rev-vdW-DF2": -2.85, "optB88-vdW": -2.76, "spread": "1.03 eV (27%)"}, "vibrations": "calculated", "log10_prefactor_per_second_at_250_C": 13.2, "notes_on_the_results": {"doubts": ["One of its bonds parts where no saddle was located, so its saddle is that of another stage.", "Its saddle is very loose, or another motion's.", "Its reaction energy is that of a lower form of the product, to which no way was calculated."]}}, "log10_rate_of_the_fastest_reaction_per_site_per_second": {"r²SCAN+rVV10": [2.7, 4.0, 4.1], "rev-vdW-DF2": [3.4, 4.1, 4.1], "optB88-vdW": [3.4, 4.1, 3.9], "spread": [0.7, 0.1, 0.2]}, "other_reactions": [{"equation": "Mo(CO)₆ → Mo(CO)₅* + CO*", "doubts": ["Some of these results are doubtful; see the notes after them."], "r²SCAN+rVV10": {"top_eV": -4.22}, "notes_on_the_results": {"doubts": ["At 250 °C its product mostly falls back.", "Its saddle is very loose, or another motion's."]}}], "notes_on_the_results": {"doubts": ["The program warned of the electronic state or energy of the bound molecule (changed order)."]}}, "SiO₂": {"cell": "1.45 nm², 101 atoms before the gas, 1×1 k-points and 540 eV", "whole_molecule": {"held_by": "2 hydrogen bonds between its O and the face's H", "shortest_distances_Å": {"its O to the face's H": 1.9}, "bader_charge_of_the_bound_molecule_e": 0.0, "binding_energy_eV": {"r²SCAN+rVV10": -0.76, "rev-vdW-DF2": -0.64, "optB88-vdW": -0.95, "HSE06-D3(BJ)": -0.89, "ωB97M-V": -0.78, "spread": "0.31 eV (41%)"}, "vibrations": "calculated", "desorption": {"log10_prefactor_per_second_at_250_C": 17.6, "log10_rate_constant_per_second": {"r²SCAN+rVV10": [9.9, 11.4, 12.3], "rev-vdW-DF2": [11.3, 12.5, "at once"], "optB88-vdW": [7.5, 9.5, 10.8], "HSE06-D3(BJ)": [8.3, 10.1, 11.3], "ωB97M-V": [9.6, 11.1, 12.2], "spread": [3.8, 3.0, null]}}}, "fastest_reaction_by_r²SCAN+rVV10_at_250_C": {"equation": "Mo(CO)₆ → Mo(CO)₅* + CO", "sort": "loss of its CO to the gas", "lengths_at_its_top_Å": {"Mo–C, parting": 3.02, "Mo–O, forming": 2.88}, "barrier_eV": {"r²SCAN+rVV10": 1.13, "rev-vdW-DF2": 1.16, "optB88-vdW": 1.09, "HSE06-D3(BJ)": 1.14, "ωB97M-V": 0.99, "spread": "0.17 eV (15%)"}, "top_eV": {"r²SCAN+rVV10": 0.37, "rev-vdW-DF2": 0.52, "optB88-vdW": 0.14, "HSE06-D3(BJ)": 0.25, "ωB97M-V": 0.22, "spread": "0.38 eV (103%)"}, "reaction_energy_with_the_by_product_in_the_gas_eV": {"r²SCAN+rVV10": 0.25, "rev-vdW-DF2": 0.41, "optB88-vdW": 0.06, "HSE06-D3(BJ)": 0.16, "ωB97M-V": 0.05, "spread": "0.36 eV (144%)"}, "desorption_barrier_of_the_by_product_eV": {"r²SCAN+rVV10": 0.11, "rev-vdW-DF2": 0.09, "optB88-vdW": 0.14, "HSE06-D3(BJ)": 0.12, "ωB97M-V": 0.11, "spread": "0.05 eV (45%)"}, "vibrations": "calculated", "log10_prefactor_per_second_at_250_C": 13.3}, "log10_rate_of_the_fastest_reaction_per_site_per_second": {"r²SCAN+rVV10": [-5.7, -4.7, -4.0], "rev-vdW-DF2": [-7.4, -6.1, -5.2], "optB88-vdW": [-2.9, -2.5, -2.1], "HSE06-D3(BJ)": [-4.2, -3.5, -3.0], "ωB97M-V": [-3.8, -3.2, -2.7], "spread": [4.5, 3.6, 3.1]}}}, "co_reactant_on_the_clean_surface": {"W₂N(001)": {"cell": "1.46 nm², 96 atoms before the gas, 3×3 k-points and 510 eV", "doubts": ["Some of these results are doubtful; see the notes after them."], "whole_molecule": {"held_by": "2 bonds between its H and the face's W", "shortest_distances_Å": {"its H to the face's W": 1.84}, "its_most_stretched_bond": "H–H, by 24%", "bader_charge_of_the_bound_molecule_e": -0.23, "binding_energy_eV": {"r²SCAN+rVV10": -0.83, "rev-vdW-DF2": -0.66, "optB88-vdW": -0.62, "spread": "0.21 eV (25%)"}, "vibrations": "calculated", "desorption": {"log10_prefactor_per_second_at_250_C": 15.5, "log10_rate_constant_per_second": {"r²SCAN+rVV10": [6.4, 8.1, 9.3], "rev-vdW-DF2": [8.5, 9.8, 10.7], "optB88-vdW": [8.9, 10.2, 11.0], "spread": [2.5, 2.1, 1.7]}}}, "fastest_reaction_by_r²SCAN+rVV10_at_250_C": {"equation": "H₂ → H* + H*, on the face's metal atoms", "doubts": ["Some of these results are doubtful; see the notes after them."], "sort": "scission of its H–H bond on the face's metal atoms", "lengths_at_its_top_Å": {"H–H, parting": 1.19}, "bader_charge_of_the_gas's_atoms_at_its_end_e": -0.81, "barrier_eV": {"r²SCAN+rVV10": 0.03, "rev-vdW-DF2": 0.07, "optB88-vdW": 0.07, "spread": "0.04 eV"}, "top_eV": {"r²SCAN+rVV10": -0.8, "rev-vdW-DF2": -0.59, "optB88-vdW": -0.55, "spread": "0.25 eV (31%)"}, "reaction_energy_eV": {"r²SCAN+rVV10": -1.41, "rev-vdW-DF2": -1.1, "optB88-vdW": -1.13, "spread": "0.31 eV (22%)"}, "vibrations": "calculated", "notes_on_the_results": {"doubts": ["By r²SCAN+rVV10 at 250 °C its H could return within a second, so its rate holds only if that H is carried off.", "Its reaction energy is that of a lower form of the product, to which no way was calculated."]}}, "log10_rate_of_the_fastest_reaction_per_site_per_second": {"r²SCAN+rVV10": [6.3, 6.2, 6.2], "rev-vdW-DF2": [6.3, 6.2, 6.2], "optB88-vdW": [6.3, 6.2, 6.2], "spread": [0.0, 0.0, 0.0]}, "other_reactions": [{"equation": "H₂ → H* + H*, with one H going to the face's N", "doubts": ["Some of these results are doubtful; see the notes after them."], "r²SCAN+rVV10": {"top_eV": 0.46, "reaction_energy_eV": -0.42}, "notes_on_the_results": {"doubts": ["At 250 °C its product mostly falls back.", "Its reaction energy is that of a lower form of the product, to which no way was calculated."]}}], "notes_on_the_results": {"doubts": ["The bound molecule has a bond far longer than in the gas (H–H, by 24%), so it's only loosely called whole."]}}}, "co_reactant_on_what_the_precursor_leaves_at_250_C": {"SiO₂": {"the_fragment": "It's the product of Mo(CO)₆ → Mo(CO)₅* + CO. The fragment is taken as given. By r²SCAN+rVV10 at 250 °C and 10 Pa it forms at 10^-4.7 s⁻¹ for each site. An atom that is called the face's may be the fragment's.", "cell": "1.45 nm², 112 atoms before the gas, 1×1 k-points and 540 eV", "doubts": ["Some of these results are doubtful; see the notes after them."], "whole_molecule": {"held_by": "no bond or hydrogen bond, going by distances", "shortest_distances_Å": {"its H to the face's Si": 3.43}, "bader_charge_of_the_bound_molecule_e": 0.0, "binding_energy_eV": {"r²SCAN+rVV10": -0.07, "rev-vdW-DF2": -0.12, "optB88-vdW": -0.1, "HSE06-D3(BJ)": -0.1, "ωB97M-V": -0.05, "spread": "0.07 eV"}, "vibrations": "calculated", "desorption": {"log10_prefactor_per_second_at_250_C": 11.3, "log10_rate_constant_per_second": {"r²SCAN+rVV10": [11.5, 11.5, 11.5], "rev-vdW-DF2": [10.9, 11.0, 11.0], "optB88-vdW": [11.2, 11.2, 11.2], "HSE06-D3(BJ)": [11.1, 11.2, 11.2], "ωB97M-V": [11.7, 11.7, 11.6], "spread": [0.8, 0.7, 0.6]}}}, "fastest_reaction_by_r²SCAN+rVV10_at_250_C": {"equation": "Mo(CO)₅* + H₂ → Mo(CO)₅(H₂), which leaves the face", "sort": "displacement of the whole fragment from the face", "lengths_at_its_top_Å": {"Mo–O, parting": 3.05, "Mo–H, forming": 2.65}, "barrier_eV": {"r²SCAN+rVV10": 0.42, "rev-vdW-DF2": 0.44, "optB88-vdW": 0.45, "HSE06-D3(BJ)": 0.39, "ωB97M-V": 0.41, "spread": "0.06 eV (14%)"}, "top_eV": {"r²SCAN+rVV10": 0.35, "rev-vdW-DF2": 0.31, "optB88-vdW": 0.36, "HSE06-D3(BJ)": 0.29, "ωB97M-V": 0.36, "spread": "0.07 eV (20%)"}, "reaction_energy_with_the_by_product_in_the_gas_eV": {"r²SCAN+rVV10": 0.83, "rev-vdW-DF2": 0.69, "optB88-vdW": 1.06, "HSE06-D3(BJ)": 0.88, "ωB97M-V": 0.79, "spread": "0.37 eV (45%)"}, "desorption_barrier_of_the_by_product_eV": {"r²SCAN+rVV10": 0.82, "rev-vdW-DF2": 0.72, "optB88-vdW": 0.97, "HSE06-D3(BJ)": 0.97, "ωB97M-V": 0.81, "spread": "0.25 eV (30%)"}, "vibrations": "calculated", "log10_prefactor_per_second_at_250_C": 10.7}, "log10_rate_of_the_fastest_reaction_per_site_per_second": {"r²SCAN+rVV10": [0.0, 1.2, 1.9], "rev-vdW-DF2": [0.7, 1.6, 2.2], "optB88-vdW": [-2.5, -0.1, 1.4], "HSE06-D3(BJ)": [-0.3, 1.5, 2.3], "ωB97M-V": [0.1, 1.2, 1.9], "spread": [3.2, 1.7, 0.9]}, "other_reactions": [{"equation": "Mo(CO)₅* + H₂ → Mo(CO)₄(H₂)* + CO", "doubts": ["Some of these results are doubtful; see the notes after them."], "r²SCAN+rVV10": {"top_eV": 1.08, "reaction_energy_with_the_by_product_in_the_gas_eV": 0.98}, "notes_on_the_results": {"doubts": ["Its saddle is DFT's version of a proposed path's top, and wasn't joined to the reactants and the product, so a higher one may lie on the way."]}}], "notes_on_the_results": {"doubts": ["D3's coefficients for Mo switch near these structures, by a step of about 0.08 eV for each such atom, so HSE06-D3(BJ)'s values are less sure."]}}}, "comparison": {"about": "These are calculated steps on ideal slabs, and no forecast of whether or where a film grows, even where the methods agree. A rule that we built on such steps called 22 of 50 published cases of selective deposition rightly (44%), where always saying “no selectivity” gets 25. What follows comes from the same states as the rates above. The precursor's uptake is how often an empty site gains it for at least a second. Where the bound molecule stays that long, every collision is assumed to count, less any that a calculated saddle before that state turns back. Otherwise it's the collisions times the chance of its likeliest reaction that leaves its central atom there. It has a range where a product can fall back or carry that atom off, or where the whole molecule, if it ignored its neighbours, would fill most sites but leaves within a second, as the further step that uses that state up takes a second or no time. Where r²SCAN+rVV10 has a by-product leave within that second, its calculated exit is the further step, and gives no range.", "log10_of_the_precursor's_uptake_on_W₂N(001)_over_that_on_SiO₂": {"r²SCAN+rVV10": [9.9, 8.8, 8.1], "rev-vdW-DF2": [11.6, 10.3, 9.3], "optB88-vdW": [7.1, 6.6, 6.2], "spread": [4.5, 3.7, 3.1]}, "at_250_C": "By r²SCAN+rVV10, on W₂N(001) the precursor binds by 4.7 eV and stays, and is assumed to be taken up at every collision, which is an upper limit, as any barrier on its way in is left out. On SiO₂ the precursor is taken up by reacting (Mo(CO)₆ → Mo(CO)₅* + CO), at about 10^-5 s⁻¹. Its calculated uptake is at least tenfold faster on W₂N(001) by all 3 methods."}, "run_times": {"about": "Measured hours of all the calculations that this pair draws on, most of which other records share. A card is a GPU.", "programs": ["dft", "dft", "PET-MAD-S 1.6.0", "dft-python", "simple-dftd3 1.7"], "r²SCAN+rVV10": {"core_hours": 1911.43}, "rev-vdW-DF2": {"core_hours": 105.62}, "optB88-vdW": {"core_hours": 96.9}, "HSE06-D3(BJ)": {"core_hours": 7.72, "card_hours": 0.04}, "ωB97M-V": {"core_hours": 40.62, "card_hours": 0.08}, "searches, and other runs": {"core_hours": 446.96, "card_hours": 0.1}}}